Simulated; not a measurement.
{"material": "amorphous Al₅₀Ti₃₂Ta₁₈ oxide", "family": "amorphous high-κ oxides", "design": {"base": "Al", "second": "Ta", "second_percent": 18, "third": "Ti", "third_percent": 32, "fourth": null, "fourth_percent": 0, "nitrogen": 0}, "nominal_atomic_percent": {"Al": 17.61, "O": 64.79, "Ta": 6.34, "Ti": 11.27}, "method": "One cell of this glass, which learned potentials quenched from the melt and DFT then relaxed. One cell's values scatter about the glass's. Springs kept the hot anions from pairing. So fast a quench leaves more disorder than a real glass has, and the composition may really crystallise or unmix. VASP then calculated the cells in r²SCAN+rVV10 at one k-point, without spin. A cell counts as relaxed if no force is over 0.15 eV/Å. A learned potential proposes how the ions follow a strain or a field, and directions in which it slides are pinned. That can leave one cell's modulus a fifth too high. The moduli are Voigt's averages, an upper bound. Neighbours are counted within 1.32 times the cation's usual distance to its three nearest anions, and their means are over the cations. The mean bond length averages each kind of bond's median. The formation energy is from the elements' crystals and molecules, whose runs had their own cutoff and k-meshes, with no correction. The electrons' responses are plain r²SCAN's. The spectrum is of independent electrons on a finer mesh, with the empty bands raised by HSE06's shift. Tauc's line is fitted where α is 30,000 to 200,000 per cm, and no gap is given where it ends well below the cells' lowest transitions. The index is at 633 nm, from ε∞ in a finite field, with that spectrum's dispersion.", "check_against_measurements": {"summary": "Against measurements on dense films and bulk glasses of oxides and oxynitrides, this method's mean error, and its root-mean-square error in a change, were: density 1% low and 5% (45 cases); Young's modulus 18% low and 21% (29 cases); index 1% high and 3% (34 cases); dielectric constant κ 3% low and 37% (76 cases); Tauc gap 13% low and 23% (31 cases, and 1 with no value). Over amorphous materials of all sorts, they were 1% high and 2% for 50 bond lengths, and 1% high and 13% for 53 coordination numbers. No formation energy or thermal conductivity was compared.", "properties": {"density": {"bar": "met", "least_change_taken_as_resolved": "12%"}, "Young's modulus": {"bar": "missed, with an error in a change of 21% (23% among films), against a bar of 11% and 64% for predicting no change", "least_change_taken_as_resolved": "26%"}, "refractive index": {"bar": "missed, with an error in a change of 4.1% among films, against a bar of 3.5% and 19% for predicting no change", "least_change_taken_as_resolved": "7%"}, "dielectric constant κ": {"bar": "missed, with an error in a change of 37% (45% among films), against a bar of 15% and 90% for predicting no change", "least_change_taken_as_resolved": "57%"}, "Tauc gap": {"bar": "missed, with an error in a change of 23%, against a bar of 9% and 39% for predicting no change", "least_change_taken_as_resolved": "26%"}, "mean bond length": {"bar": "missed, with an error in a change of 2.7% among films, against a bar of 2% and 22% for predicting no change", "least_change_taken_as_resolved": "4%"}, "mean coordination number": {"bar": "missed, with an error in a change of 13% (15% among films), against a bar of 10% and 69% for predicting no change", "least_change_taken_as_resolved": "17%"}}}, "atoms_in_the_cell": {"Al": 18, "O": 66, "Ta": 6, "Ti": 12}, "density_g_per_cm3": 4.575, "youngs_modulus_gpa": 147.788, "mean_coordination": 5.194, "mean_bond_length_angstrom": 1.893, "formation_energy_ev_per_atom": -3.204, "bulk_modulus_gpa": 121.711, "shear_modulus_gpa": 56.946, "failures": [], "structure_from_the_learned_potential": {"cubic_cell_side_angstrom": 10.515, "positions_angstrom": {"Al": [[8.44, 5.528, 8.967], [3.187, 1.067, 9.76], [5.473, 4.877, 8.547], [4.338, 8.308, 7.121], [6.496, 5.783, 3.052], [2.633, 0.201, 5.635], [1.679, 9.323, 8.048], [1.079, 1.825, 7.861], [0.338, 7.625, 3.279], [8.778, 0.441, 7.05], [0.569, 5.099, 7.819], [9.522, 9.485, 9.703], [4.193, 1.729, 3.8], [6.106, 3.667, 5.423], [8.654, 7.018, 1.345], [2.928, 6.954, 9.565], [0.51, 6.198, 0.371], [7.855, 8.273, 4.164]], "O": [[7.933, 6.808, 3.036], [1.245, 4.592, 0.888], [6.956, 6.998, 0.676], [2.087, 2.148, 0.209], [0.961, 2.285, 2.577], [9.369, 3.93, 3.572], [6.934, 9.246, 2.465], [3.86, 5.443, 9.135], [0.936, 3.455, 8.611], [9.531, 8.825, 3.384], [3.386, 6.576, 4.809], [0.298, 7.002, 4.908], [7.713, 4.376, 6.262], [10.333, 6.507, 2.025], [8.822, 0.933, 2.807], [6.909, 5.911, 8.231], [1.641, 7.62, 0.277], [6.61, 1.779, 1.871], [1.93, 1.799, 6.338], [6.119, 5.296, 4.711], [9.281, 6.103, 10.407], [2.733, 0.748, 3.945], [7.473, 1.587, 9.83], [9.331, 1.716, 5.874], [9.208, 8.673, 0.748], [1.086, 10.061, 2.069], [5.546, 9.493, 7.66], [4.274, 9.049, 2.511], [5.308, 3.81, 7.088], [6.138, 9.506, 10.371], [1.465, 5.732, 9.333], [2.985, 10.36, 0.58], [4.228, 0.98, 6.39], [8.868, 3.832, 8.918], [8.319, 7.313, 5.793], [3.967, 3.831, 0.593], [4.492, 3.075, 4.851], [6.129, 3.871, 9.862], [9.599, 6.226, 7.814], [2.657, 4.39, 6.455], [5.085, 6.764, 6.926], [1.592, 9.465, 6.331], [1.981, 0.425, 8.639], [5.142, 6.777, 2.603], [4.047, 7.721, 0.282], [9.281, 3.115, 1.108], [7.464, 9.978, 4.898], [0.07, 4.383, 6.172], [7.292, 2.724, 4.364], [1.457, 4.727, 3.711], [6.983, 0.947, 7.049], [9.509, 9.469, 6.42], [9.868, 0.459, 0.163], [0.144, 8.651, 8.59], [3.315, 2.698, 8.581], [5.484, 0.635, 4.179], [1.333, 6.578, 6.966], [6.815, 4.346, 2.102], [4.078, 9.147, 5.541], [3.064, 8.248, 8.345], [3.976, 1.918, 2.088], [8.18, 9.902, 8.634], [2.05, 7.912, 3.0], [9.922, 1.309, 8.252], [6.128, 7.808, 4.778], [4.965, 1.273, 9.851]], "Ta": [[9.107, 3.463, 5.424], [9.139, 2.259, 9.886], [1.887, 5.641, 5.304], [2.526, 3.976, 9.939], [10.108, 7.744, 6.619], [5.659, 8.201, 1.172]], "Ti": [[7.069, 0.343, 3.258], [0.415, 3.917, 2.436], [3.655, 2.831, 6.689], [9.801, 10.132, 1.957], [2.599, 8.729, 1.467], [7.883, 2.995, 2.519], [6.686, 6.352, 6.2], [2.298, 1.17, 1.924], [5.84, 10.495, 6.0], [6.462, 0.073, 9.009], [5.466, 2.71, 0.49], [4.396, 7.906, 4.023]]}}, "structure_relaxed_by_dft": {"cubic_cell_side_angstrom": 10.513, "positions_angstrom": {"Al": [[8.167, 5.393, 9.243], [3.299, 1.089, 9.702], [5.384, 5.223, 8.38], [4.194, 8.197, 7.06], [6.622, 6.152, 3.283], [2.439, 0.299, 5.631], [1.65, 9.329, 8.061], [1.105, 1.755, 7.859], [0.398, 7.616, 3.376], [8.779, 0.263, 6.983], [0.193, 4.851, 8.071], [9.46, 9.483, 9.722], [4.097, 1.705, 4.012], [6.169, 3.746, 5.482], [8.608, 7.13, 1.5], [2.758, 6.888, 9.573], [0.418, 6.115, 0.488], [8.322, 8.533, 4.643]], "O": [[7.922, 7.344, 3.256], [1.397, 4.58, 1.041], [6.892, 7.095, 0.905], [2.207, 2.126, 0.253], [0.87, 2.033, 2.503], [9.476, 3.843, 3.583], [6.637, 9.746, 1.923], [3.764, 5.41, 9.216], [0.98, 3.269, 8.78], [9.806, 9.004, 3.486], [3.231, 6.392, 4.855], [0.428, 6.942, 4.978], [7.722, 3.836, 6.439], [10.286, 6.548, 2.142], [8.777, 1.012, 2.594], [6.986, 6.137, 8.143], [1.48, 7.595, 0.239], [6.601, 2.221, 1.631], [1.841, 1.839, 6.309], [6.323, 5.476, 4.908], [9.143, 6.067, 0.087], [2.643, 0.653, 3.936], [7.529, 1.787, 9.633], [9.348, 1.437, 5.703], [9.186, 8.756, 0.825], [1.17, 9.99, 1.881], [5.238, 9.547, 7.549], [4.096, 9.103, 2.4], [5.289, 3.866, 7.167], [5.935, 9.231, 9.997], [1.33, 5.577, 9.439], [3.172, 10.36, 0.481], [4.116, 0.921, 6.148], [9.196, 3.971, 8.885], [8.577, 6.892, 5.801], [4.277, 3.562, 0.298], [4.581, 3.126, 4.913], [6.537, 4.369, 9.7], [9.501, 6.268, 8.088], [2.699, 4.273, 6.595], [4.938, 6.633, 7.116], [1.589, 9.463, 6.343], [2.006, 0.404, 8.659], [5.165, 7.02, 2.895], [3.91, 7.61, 0.315], [9.342, 3.173, 1.025], [7.498, 10.126, 4.474], [10.495, 4.214, 6.314], [7.279, 2.817, 4.207], [1.492, 4.405, 3.858], [6.967, 0.648, 6.86], [9.252, 9.2, 6.208], [9.901, 0.499, 0.075], [0.063, 8.721, 8.522], [3.326, 2.606, 8.568], [5.436, 0.614, 4.066], [1.211, 6.326, 7.121], [7.199, 4.852, 2.273], [4.101, 8.882, 5.371], [2.929, 8.146, 8.318], [3.862, 2.055, 2.314], [8.159, 9.87, 8.608], [2.095, 7.84, 2.967], [9.91, 1.277, 8.12], [6.586, 8.309, 5.657], [5.117, 1.234, 9.598]], "Ta": [[9.103, 3.214, 5.41], [9.268, 2.258, 9.821], [1.776, 5.399, 5.451], [2.544, 3.912, 9.955], [10.121, 7.494, 6.787], [5.551, 8.338, 1.114]], "Ti": [[6.968, 0.584, 2.989], [0.514, 3.721, 2.482], [3.76, 2.788, 6.722], [9.863, 10.208, 1.976], [2.551, 8.777, 1.291], [7.939, 3.293, 2.46], [6.739, 6.639, 6.344], [2.423, 1.127, 1.938], [5.864, 10.204, 5.703], [6.33, 10.466, 8.763], [5.87, 2.813, 0.0], [3.792, 7.847, 3.849]]}}, "run_times": ["melt and quench on the learned potential PET-MAD-S 1.6 (with VASP's single points, to correct its pressure), 6 runs (99 to 102 atoms): 6,224 to 8,237 s each on 4 vCPUs (AMD EPYC).", "r²SCAN+rVV10 relaxation in VASP, 6 runs (99 to 102 atoms): 401 to 1,193 s each on 16 vCPUs (AMD EPYC, Intel Xeon).", "r²SCAN response to a field in VASP, 4 runs (99 to 102 atoms): 717 to 2,017 s each on 16 vCPUs (AMD EPYC, Intel Xeon).", "r²SCAN+rVV10 force constants in VASP, 4 runs (99 to 102 atoms): 424 to 1,186 s each on 16 vCPUs (AMD EPYC, Intel Xeon).", "r²SCAN+rVV10 elastic constants in VASP, 6 runs (99 to 102 atoms): 927 to 1,383 s each on 16 vCPUs (AMD EPYC, Intel Xeon).", "HSE06 levels in VASP, 4 runs (99 to 102 atoms): 149 to 311 s each on 16 vCPUs (AMD EPYC, Intel Xeon).", "r²SCAN optical spectrum in VASP, 4 runs (99 to 102 atoms): 432 to 705 s each on 16 vCPUs (AMD EPYC, Intel Xeon)."]}